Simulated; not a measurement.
{"formula": "Bi(SeO3)Cl", "space_group": "P2_12_12_1", "property": "band gap", "method": {"name": "HSE06, without phonons or spin–orbit coupling, but for the values that name the coupling", "program": "dft", "known_error": "In our tests on 56 compounds of Tl, Pb or Bi, HSE06 without spin–orbit coupling missed the measured gap by 0.5 eV on average, and was usually too wide."}, "notes": ["HSE06's band edges were sought on its k-mesh, at points where the ground state's bands lie at or near their edges, and where its own levels pointed to a narrower gap. So a place that symmetry doesn't fix is usually taken from those bands, and is only rough.", "The change that spin–orbit coupling makes to the gap is from HSE06 made self-consistent with it.", "In our tests on 16 gaps under 4 eV, HSE06 with the coupling was 0.2 eV narrower than measured on average, and it can be 1 eV narrower in an ionic crystal.", "Coordinates of k are in the reciprocal axes of the conventional cell."], "structure": {"cell": {"a": 6.537, "b": 7.998, "c": 8.651}, "sites": [["Bi", "4a", 0.0347, 0.1947, 0.3274], ["Se", "4a", 0.1546, 0.0935, 0.9494], ["Cl", "4a", 0.2477, 0.5175, 0.8553], ["O", "4a", 0.1174, 0.8887, 0.3531], ["O", "4a", 0.1693, 0.8789, 0.9653], ["O", "4a", 0.2346, 0.1549, 0.1286]], "relaxed_in": "r²SCAN", "starting_structure": "a calculated one from the Materials Project"}, "values": {"band_gap_eV": 4.7, "gap_type": "indirect", "valence_top_at": "Γ", "conduction_bottom_at": "zone-boundary point k = (0.5, 0.5, 0)", "least_direct_gap_eV": 4.85, "least_direct_gap_at": "near k = (0, 0.43, 0.25)", "band_gap_with_spin_orbit_eV": 4.07, "least_direct_gap_with_spin_orbit_eV": 4.1}, "ground_state": {"method": "r²SCAN", "program": "dft", "energy_above_hull_meV_per_atom": 0, "band_gap_eV": 3.97, "band_gap_with_spin_orbit_eV": 3.36, "magnetic_order": "none"}, "run_times": {"this_property": ["HSE06 single point with band energies, 2 runs (24 atoms): 47 s (12 k-points, bands at 3 k-points) and 2.1 min (3×3×3 k-mesh, bands at 10 k-points) on 16 vCPUs (AMD EPYC).", "HSE06+SOC single point with band energies (24 atoms, 12 k-points, bands at 3 k-points): 3.6 min on 32 vCPUs (AMD EPYC).", "Together these used 2.7 vCPU-hours."]}}